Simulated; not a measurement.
{"formula": "Ta2Nb3W3", "space_group": "Immm", "property": "orbital make-up of the electronic states", "method": {"name": "r²SCAN, with Löwdin's projections of the states", "program": "our DFT code", "known_error": "In our tests on 61 crystals, our DFT code and VASP agreed within 0.05 eV on a centre and 1 point on a share nine times in ten, but another choice of orbitals often changes a share by 10 to 60% of itself, and typically moves a centre by 0.1 eV, or by 0.3 for an early metal's d and 0.7 for a metal's p."}, "notes": ["Our DFT code projects the states on free atoms' orbitals, made orthogonal by Löwdin's method, and our own script averages over energy, so counts and shares are approximate.", "A shell's centre is the mean energy of the middle 80% of its filled states, over all its element's atoms, and its marks are the means around their 10% and 90% points. Its count includes its share of the bonds, so a formally empty shell has one too.", "Energies are from the Fermi level, and states are counted down to −17 eV. A shell may have gaps between its marks, so its centre is a mean and needn't be a level. Weight in a distant band can pull a mark far out, and the centre too.", "Densities of states are of both spins, and are converged to about 5%, except beside narrow peaks and in dips. Those at the Fermi level are averaged over about 0.1 eV, so beside a steep edge they take in its tail.", "The rest of the states lies in shells that aren't named, such as most elements' outer s, or in no orbital, as between the atoms. Most metals' empty p shells aren't projected on, so their neighbours' counts and shares take in part of that weight.", "These states are calculated without spin–orbit coupling, which would split Ta 5d and W 5d."], "structure": {"cell": {"a": 3.25, "b": 4.654, "c": 18.121}, "sites": [["Ta", "4i", 0, 0, 0.2467], ["Nb", "2a", 0, 0, 0], ["Nb", "4j", 0.5, 0, 0.3776], ["W", "2c", 0.5, 0.5, 0], ["W", "4j", 0.5, 0, 0.1251]], "relaxed_in": "r²SCAN", "starting_structure": "a calculated one from the Alexandria database"}, "values": {"filled_shells": {"Ta 5d": {"electrons_per_atom": 4.0, "centre_eV": -1.87, "lower_mark_eV": -3.9, "upper_mark_eV": -0.4}, "Nb 4d": {"electrons_per_atom": 4.3, "centre_eV": -2.04, "lower_mark_eV": -4.1, "upper_mark_eV": -0.5}, "W 5d": {"electrons_per_atom": 5.0, "centre_eV": -1.96, "lower_mark_eV": -3.8, "upper_mark_eV": -0.5}}, "states_at_the_fermi_level_per_eV_per_atom": 0.79, "mean_states_per_eV_per_atom_in_ranges_from_the_fermi_level": {"−1.5 to 0 eV": 1.29, "−0.3 to 0 eV": 1.0, "0 to 0.3 eV": 0.69, "0 to 1.5 eV": 0.45}, "shares_at_the_fermi_level_percent": {"W 5d": 30, "Nb 4d": 27, "Ta 5d": 27, "the rest": 17}, "states_at_the_fermi_level_per_eV_per_atom_of_its_element": {"Ta 5d": 0.84, "Nb 4d": 0.57, "W 5d": 0.62}}, "ground_state": {"method": "r²SCAN", "program": "our DFT code", "energy_above_hull_meV_per_atom": 42, "magnetic_order": "none"}, "notes_on_the_results": {"notes": ["Within 1.5 eV of the Fermi level the density of states, per eV and atom and averaged over about 0.1 eV, is highest (1.67) at −0.70 eV. It stays above half of that from −2.23 to −0.03 eV, which reaches beyond those 1.5 eV. Within 1.5 eV of the Fermi level it is lowest (0.32) at +0.85 eV."]}, "run_times": {"this_property": ["Our DFT code, r²SCAN single point with density of states (8 atoms, 11×11×11 k-mesh, 21×21×21 k-mesh for the density of states): 64 s on 16 vCPUs (AMD EPYC)."]}}